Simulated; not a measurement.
{"formula": "Ta2VCo9", "space_group": "P4/mmm", "property": "magnetic ground state among collinear orders", "method": {"name": "r²SCAN", "program": "dft", "known_error": "On metals of V to Ni other than oxides and halides in our tests, it told rightly whether a magnet has a net moment or is an antiferromagnet in 82 of 96, made strong magnets' net moments 14% too large on average, and gave moments to 13 of 22 that have no magnetic order. Its competing phases and elements may have used any of our builds. Put on one zero, their energies agreed within 0.13 meV per atom in nine of ten, but about one magnetic run in fifty ended in another state."}, "notes": ["The moments are spins alone, and a site's is that within a sphere whose radius is about 0.4 of its atom's shortest bond.", "A label such as Co1 counts that element's sites, in the structure's order.", "The values with spin–orbit coupling rest on a further run, with no atom moved and the spins started along c. All the others leave it out.", "Moments that are too large can reverse the polarisation's sign, as they do in iron.", "r²SCAN puts the magnetic metals Cr, Fe and Co too low in energy beside many of their compounds, so one that has been made can seem unstable, most of all where that element is among its competing phases.", "In our tests r²SCAN made most magnetic metals' net moments too large, a few by over half. A weak moment can be several times too large, and even a large one may not be real."], "caution": "Some of these results are doubtful; see the notes after them.", "structure": {"cell": {"a": 3.595, "c": 10.704}, "sites": [["Ta", "2g", 0, 0, 0.3318], ["V", "1a", 0, 0, 0], ["Co", "1c", 0.5, 0.5, 0], ["Co", "2e", 0, 0.5, 0.5], ["Co", "2h", 0.5, 0.5, 0.3286], ["Co", "4i", 0, 0.5, 0.1569]], "relaxed_in": "r²SCAN", "starting_structure": "a calculated one from the Alexandria database"}, "values": {"magnetic_order": "ferrimagnetic", "kind_of_order_is_decided_in_this_method": true, "net_moment_μB_per_formula_unit": 5.5, "magnetisation_T": 0.46, "site_moments_μB": {"Ta": -0.27, "V": -1.12, "Co1": 1.43, "Co2": 0.71, "Co3": 0.73, "Co4": 1.04}, "spin_polarisation_at_fermi_level_percent": -90, "with_spin_orbit": {"sizes_of_spin_moments_μB": {"Ta": 0.27, "V": 1.11, "Co": {"from": 0.72, "to": 1.43}}, "net_spin_moment_μB_per_formula_unit": 5.65}, "without_it_on_the_same_k_points": {"sizes_of_spin_moments_μB": {"Ta": 0.27, "V": 1.11, "Co": {"from": 0.72, "to": 1.43}}, "net_spin_moment_μB_per_formula_unit": 5.62}, "list_of_orders": [{"order": "the ground state's order (spins opposed in all of the Co4–V pairs at 2.46 Å, none of the Co1–Co4 pairs at 2.46 Å, none of the Co3–Co4 pairs at 2.57 Å and none of the Co4–Co4 pairs at 3.36 Å)", "energy_meV_per_magnetic_atom": 0}, {"order": "spins opposed in all of the Co4–V pairs at 2.46 Å, none of the Co1–Co4 pairs at 2.46 Å, all of the Co3–Co4 pairs at 2.57 Å and none of the Co4–Co4 pairs at 3.36 Å (0.8 μB on V)", "energy_meV_per_magnetic_atom": 26}, {"order": "spins opposed in half of the Co4–V pairs at 2.46 Å, half of the Co1–Co4 pairs at 2.46 Å, none of the Co3–Co4 pairs at 2.57 Å and all of the Co4–Co4 pairs at 3.36 Å (0.3 μB on V)", "energy_meV_per_magnetic_atom": 32}]}, "ground_state": {"method": "r²SCAN", "program": "dft", "energy_above_hull_meV_per_atom": 33}, "notes_on_the_results": {"notes": ["By their coarse meshes of k-points, the list's energies can be several meV off.", "The polarisation is averaged over about 0.1 eV, and is negative since it favours the minority spin.", "Spins are opposed in all of the Co4–V pairs at 2.46 Å and in all of the Co1–V pairs at 2.54 Å.", "This is the lowest state found from 82 collinear starts. The list's distances and energies, per V or Co atom, are from rougher runs with fewer k-points, on the structure relaxed from parallel spins. Some spins of a parallel start turned over by themselves, so there is no relaxed parallel state to compare with. The list leaves out further states, from +32 up."]}}